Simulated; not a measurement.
{"formula": "Mg12In6Ga", "space_group": "R-3", "property": "electric field gradients and quadrupole couplings", "method": {"name": "r²SCAN", "program": "dft", "known_error": "In our tests on 74 crystals, 83 quadrupole couplings of various elements lay typically 10% from the measured ones, and within 25% four times in five, though small ones can be far off."}, "notes": ["The gradients are for atoms at rest. Vzz is the tensor's principal value of largest size. A coupling is the size of eQVzz/h, for the isotope's tabulated quadrupole moment Q (Stone, IAEA, INDC(NDS)-0833, 2021). A site's number counts its element's sites in the structure's order.", "Spin–orbit coupling is left out, which can move the gradients at and beside In. In our tests it moved some heavy elements' by next to nothing, and Bi's in Bi₂Se₃ by over half."], "caution": "Some of these results are doubtful; see the notes after them.", "values": {"sites": {"Mg1": {"Vzz_1e21_V_per_m2": -0.46, "asymmetry": 0.91, "isotope": "25Mg", "quadrupole_coupling_size_MHz": 2.21, "highest_NQR_line_MHz": 0.593}, "Mg2": {"Vzz_1e21_V_per_m2": 0.81, "asymmetry": 0.21, "isotope": "25Mg", "quadrupole_coupling_size_MHz": 3.89, "highest_NQR_line_MHz": 1.16}, "In": {"Vzz_1e21_V_per_m2": -4.09, "asymmetry": 0.98, "isotope": "115In", "quadrupole_coupling_size_MHz": 76.3, "highest_NQR_line_MHz": 11.7}, "Ga": {"Vzz_1e21_V_per_m2": -5.09, "asymmetry": 0.0, "Vzz_axis": "along c", "isotope": "69Ga", "quadrupole_coupling_size_MHz": 21.0, "highest_NQR_line_MHz": 10.5}}}, "structure": {"cell": {"a": 10.776, "c": 12.994}, "sites": [["Mg", "18f", 0.0369, 0.1824, 0.8196], ["Mg", "18f", 0.0608, 0.8483, 0.4115], ["In", "18f", 0.0188, 0.4288, 0.7062], ["Ga", "3a", 0, 0, 0]], "relaxed_in": "r²SCAN", "starting_structure": "a calculated one from the Alexandria database"}, "ground_state": {"method": "r²SCAN", "program": "dft", "energy_above_hull_meV_per_atom": 94, "magnetic_order": "none"}, "notes_on_the_results": {"notes": ["At Ga, a coarser mesh of k-points changes the gradient by 5%.", "By Löwdin's projections, Ga's p orbital along the axis of Vzz holds 1.16 electrons, and the two across it 0.73 each on average. These counts move charge from anions to cations, so they compare only between sites with like neighbours, and to about 0.03 electron. In our tests such counts followed large changes of a gradient, but not always those of about 10%.", "At Mg1, Mg2 and In, a coarser mesh of k-points may change the gradient by up to a quarter, or by 0.04 × 10²¹ V/m² where it is small.", "Where the asymmetry is near 1, Vzz's sign and axis say little."]}, "run_times": {"this_property": ["r²SCAN single point with electric field gradients, 2 runs (19 atoms): 7 s (250 k-points) and 45 s (432 k-points) on 16 vCPUs.", "r²SCAN single point (19 atoms, 250 k-points): 31 s on 16 vCPUs (Intel Xeon).", "Together these used 22 vCPU-minutes."]}}